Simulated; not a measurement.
{"formula": "CaNi5Zn7", "space_group": "Imm2", "property": "Bader charges", "method": {"name": "r²SCAN, with Bader's analysis of the density", "program": "our DFT code", "known_error": "In our tests on over 100 crystals, our DFT code's and VASP's mean charges of an element differed by 0.01 e in the median, and by about 0.3 e at most, in perchlorates, where our DFT code's match a calculation with all the electrons."}, "notes": ["Sites are numbered by element in the order of the structure's list, and are given only where an element's atoms differ by 0.05 e or more.", "A Bader charge is not an oxidation state: in a salt it's usually smaller, and in an alloy it also counts how the atoms share the space.", "Our own script averages the atoms' charges, and gives any maximum of the density on a bond between two like atoms of a non-metal or metalloid to those atoms.", "Electrons between the atoms, as in an electride, count as an atom's unless the density has a maximum there."], "structure": {"cell": {"a": 4.973, "b": 8.441, "c": 8.363}, "sites": [["Ca", "2a", 0, 0, 0], ["Ni", "2b", 0, 0.5, 0.2743], ["Ni", "8e", 0.2486, 0.2505, 0.7584], ["Zn", "2a", 0, 0, 0.3457], ["Zn", "2a", 0, 0, 0.6654], ["Zn", "2b", 0, 0.5, 0.7372], ["Zn", "4d", 0, 0.2843, 0.5044], ["Zn", "4d", 0, 0.345, 0.0163]], "relaxed_in": "r²SCAN", "starting_structure": "a calculated one from the Alexandria database"}, "values": {"mean_charges_e": {"Ca": 1.36, "Ni": -0.38, "Zn": 0.07}, "charges_of_unlike_sites_e": {"Ni1": -0.32, "Ni2": -0.39, "Zn1": 0.09, "Zn2": 0.14, "Zn3": 0.0, "Zn4": 0.03, "Zn5": 0.12}, "mean_basin_volumes_Å3": {"Ca": 12.4, "Ni": 13.4, "Zn": 13.7}}, "ground_state": {"method": "r²SCAN", "program": "our DFT code", "energy_above_hull_meV_per_atom": 31, "magnetic_order": "none"}, "run_times": {"this_property": ["Our DFT code, r²SCAN single point with Bader charges (13 atoms, 500 k-points): 27 s on 16 vCPUs (AMD EPYC)."]}}